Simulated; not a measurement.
{"formula": "Cs2KPaS4", "space_group": "P2/m", "property": "relaxed structure and formation energy", "method": {"name": "r²SCAN+rVV10", "program": "dft", "known_error": "On compounds of Pa to Cm in our tests, with or without rVV10, it missed over 50 measured formation enthalpies by 0.07 to 0.08 eV per atom and 147 volumes by 2.2% on average. Its competing phases and elements may have used any of our builds. Put on one zero, their energies agreed within 0.13 meV per atom in nine of ten, but about one magnetic run in fifty ended in another state."}, "notes": ["A learned potential took the relaxation's first steps, and DFT finished it. No distortion of lower symmetry was looked for, except any that an order of spins or orbitals brings, so the crystal may be unstable against one.", "The values with spin–orbit coupling rest on a further run, with no atom moved. All the others leave it out. With Pa to Cm we haven't tested the coupling's effect on the formation energy against measurement, and it can differ much between functionals and between programs.", "The hull is built from a list of measured and predicted phases of these elements, in the same method. Most of those were relaxed by a learned potential and then loosely by DFT, which in a few left the potential's cell as it was.", "In our tests the cohesive energies of Th to Cm missed by up to 1 eV per atom.", "A label such as Cs1 counts that element's sites, in the structure's order.", "The formation energy is relative to bcc Cs, bcc K, tetragonal Pa and orthorhombic S₈.", "Our list of phases has no other structure of this formula, so none was compared.", "Few compounds of Pa have been made, so a missing competing phase is likelier than usual.", "Protactinium has no stable isotope, so this crystal is radioactive.", "The gap in r²SCAN+rVV10 is typically 20 to 30% too narrow, by our tests.", "With spin–orbit coupling a gap in r²SCAN+rVV10 is usually too narrow, so it needn't be nearer the real one than the gap without."], "values": {"formation_energy_eV_per_atom": -1.708, "energy_above_hull_meV_per_atom": 0, "cohesive_energy_eV_per_atom": 4.41, "band_gap_eV": 1.8, "gap_is_direct": false, "least_direct_gap_eV": 1.91, "density_g_per_cm3": 4.32, "volume_Å3_per_atom": 31.92, "magnetic_order": "none", "formation_energy_with_spin_orbit_eV_per_atom": -1.716, "band_gap_with_spin_orbit_eV": 1.55, "least_direct_gap_with_spin_orbit_eV": 1.7, "dimensions_of_bonding": 3, "is_polar": false, "nearest_neighbours_Å": {"Pa–S": 2.55, "K–S": 3.11, "Cs–S": 3.37}, "neighbours": {"Cs1": "6 S (4 at 3.64 and 2 at 3.86 Å) [CsS₆ octahedron, angles 71 to 109°]", "Cs2": "6 S (4 at 3.37 and 2 at 3.38 Å)", "K": "6 S (4 at 3.11 and 2 at 3.13 Å) [KS₆ octahedron, angles 74 to 106°]", "Pa": "6 S (2 at 2.55 and 4 at 2.76 Å) [PaS₆ octahedron, angles 80 to 100°]", "S1": "1 Pa at 2.55 Å, 2 K at 3.11 Å and 3 Cs (2 at 3.37 and 1 at 3.86 Å)", "S2": "2 Pa at 2.76 Å (100° apart), 1 K at 3.13 Å and 3 Cs (1 at 3.38 and 2 at 3.64 Å)"}, "lowest_mixture_of_other_formulas": [{"formula": "Cs3PaS4", "space_group": "Cmmm", "share_of_atoms": 0.667, "formation_energy_eV_per_atom": -1.668, "structure_is_from": "Alexandria"}, {"formula": "K3PaS4", "space_group": "P2/c", "share_of_atoms": 0.333, "formation_energy_eV_per_atom": -1.751, "structure_is_by_analogy": true}], "energy_above_that_mixture_meV_per_atom": -13}, "structure": {"cell": {"a": 7.636, "b": 4.221, "c": 8.289, "beta": 107.1}, "sites": [["Cs", "1a", 0, 0, 0], ["Cs", "1e", 0.5, 0.5, 0], ["K", "1f", 0, 0.5, 0.5], ["Pa", "1g", 0.5, 0, 0.5], ["S", "2m", 0.2877, 0, 0.6868], ["S", "2n", 0.3057, 0.5, 0.3176]], "relaxed_in": "r²SCAN+rVV10", "before_relaxation": {"source": "a calculated one from the Alexandria database", "space_group": "P2/m", "cell": {"a": 7.813, "b": 4.287, "c": 8.357, "beta": 107.91}, "sites": [["Cs", "1a", 0, 0, 0], ["Cs", "1e", 0.5, 0.5, 0], ["K", "1f", 0, 0.5, 0.5], ["Pa", "1g", 0.5, 0, 0.5], ["S", "2m", 0.2923, 0, 0.6842], ["S", "2n", 0.3088, 0.5, 0.3187]]}}, "notes_on_the_results": {"notes": ["Through its 6 S, Pa shares edges with 2 Pa. That count leaves out Cs and K.", "The relaxed crystal is itself among the listed phases, one from Alexandria.", "No moments survive from a start with parallel spins.", "The band gap is indirect, from the zone-boundary point k = (0.5, 0, −0.5) to the zone-boundary point k = (0.5, 0.5, 0). The least direct gap lies at the zone-boundary point k = (0.5, 0, −0.5). Here k is in the reciprocal axes of the conventional cell."]}, "run_times": {"relaxation_and_ground_state": ["The learned potential PET-MAD, first guess at the structure, which DFT may not use (8 atoms): 10 s on 4 vCPUs (Intel Xeon).", "r²SCAN+rVV10 single point, 3 runs (8 atoms): from 9 s (32 k-points) to 27 s (144 k-points) on 4 vCPUs (Intel Xeon), summing to 54 s.", "r²SCAN+rVV10 relaxation (8 atoms, 36 k-points, 6 steps): 31 s on 4 vCPUs (Intel Xeon).", "r²SCAN+rVV10 single point with band energies (8 atoms, 36 k-points, bands at 101 k-points): 9 s on 16 vCPUs (Intel Xeon).", "r²SCAN+rVV10 single point with band energies, 2 runs (8 atoms, 36 k-points): 19 s (bands at 21 k-points) and 20 s (bands at 20 k-points) on 4 vCPUs (Intel Xeon).", "r²SCAN+rVV10+SOC single point with band energies, 2 runs (8 atoms, 32 k-points): 6 s (bands at 13 k-points) and 11 s (with a search for the band edges over many further k-points) on 16 vCPUs (Intel Xeon).", "Together these used 16 vCPU-minutes."]}}